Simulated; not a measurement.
{"formula": "SnBr2", "space_group": "Pnma", "property": "band gap under pressure", "method": {"name": "r²SCAN+rVV10, from cells of slightly less and more volume with the shape and atoms relaxed, at 0 K", "program": "dft", "known_error": "In our tests of r²SCAN on nine mostly stiff crystals without moments, the gap's dE/d ln V was on average 1.0 eV from the measured one and its dE/dP 7 meV per GPa, though a soft crystal's error per GPa can be many times that."}, "notes": ["Its molecules, chains or layers are only weakly bound to one another, so the modulus, and any slope per GPa, is rough.", "The slopes leave out spin–orbit coupling, which can change them.", "The remaining notes are on the crystal's structure and ground state.", "The gap of a halide in r²SCAN+rVV10 is typically 25 to 35% too narrow, by our tests."], "caution": "Some of these results are doubtful; see the notes after them.", "values": {"gap_slope_with_pressure_meV_per_GPa": -74.1, "gap_slope_with_log_volume_eV": 1.18, "least_direct_gap_slope_with_log_volume_eV": 0.78, "hydrostatic_bulk_modulus_GPa": 15.9}, "structure": {"cell": {"a": 8.572, "b": 4.182, "c": 10.435}, "sites": [["Sn", "4c", 0.1246, 0.25, 0.1683], ["Br", "4c", 0.0119, 0.25, 0.68], ["Br", "4c", 0.3333, 0.25, 0.4483]], "relaxed_in": "r²SCAN+rVV10", "starting_structure": "a calculated one from the Materials Project"}, "ground_state": {"method": "r²SCAN+rVV10", "program": "dft", "energy_above_hull_meV_per_atom": 0, "band_gap_eV": 2.71, "band_gap_with_spin_orbit_eV": 2.64, "magnetic_order": "none"}, "notes_on_the_results": {"notes": ["With 2% less and more volume (steps of 0.02 in ln V), and the shape and atoms relaxed, the pressure changes by +0.35 and −0.29 GPa, which is a bulk modulus of 15.9 GPa. Each 1% of volume changes a by 0.36%, b by 0.22% and c by 0.42%.", "The r²SCAN+rVV10 gap changes by −26 meV when squeezed and by +21 meV when stretched, so dE/d ln V is 1.18 eV and dE/dP is −74.1 meV per GPa.", "The least direct gap changes by −16 meV when squeezed and by +15 meV when stretched, so its dE/d ln V is 0.78 eV and its dE/dP is −48.8 meV per GPa.", "A slope of under 1 eV in the volume is within the method's error, so even its sign is unsure."]}, "run_times": {"this_property": ["r²SCAN+rVV10 relaxation in a fixed cell, 6 runs (12 atoms, 120 k-points): from 13 s (1 step) to 53 s (7 steps) on 16 vCPUs, summing to 3.2 min.", "r²SCAN+rVV10 single point with band energies, 3 runs (12 atoms, 36 k-points): from 9 s to 13 s (both of those: bands at 43 k-points) on 16 vCPUs, summing to 32 s.", "Together these used 60 vCPU-minutes."]}}